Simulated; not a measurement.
{"formula": "CaSnF6", "space_group": "Fm-3m", "property": "electronic permittivity and Born charges", "method": {"name": "HSE06 perturbation theory, with the ions held, on the structure from r²SCAN", "program": "dft", "known_error": "In our tests of HSE06 on 19 crystals without moments, the electronic permittivity was typically 2% from the measured one, and at worst 35% too low."}, "notes": ["The indices and the reflectance, at normal incidence, hold well below the gap and above the vibrations, and the polarisability is by Clausius and Mossotti's relation.", "Tensors have x along a and y in the plane of a and b, and a Born tensor is that of the atom at its site's listed position, with a row for each direction of the field.", "The structure's stability wasn't tested in HSE06.", "The values leave out spin–orbit coupling.", "The remaining notes are on the crystal's structure and ground state.", "The gap of a halide in r²SCAN is typically 25 to 35% too narrow, by our tests."], "structure": {"cell": {"a": 8.427}, "sites": [["Ca", "4a", 0, 0, 0], ["Sn", "4b", 0.5, 0.5, 0.5], ["F", "24e", 0.2664, 0, 0]], "relaxed_in": "r²SCAN", "starting_structure": "a calculated one from the Materials Project"}, "values": {"electronic_permittivity": 1.79, "refractive_index": 1.34, "principal_refractive_indices": [1.339, 1.339, 1.339], "birefringence": 0.0, "reflectance_below_the_gap": 0.021, "electronic_polarisability_Å3_per_formula_unit": 7.47, "electronic_permittivity_tensor": [[1.79, 0, 0], [0, 1.79, 0], [0, 0, 1.79]], "born_charges_e": [{"site": "Ca", "mean": 2.48}, {"site": "Sn", "mean": 3.7}, {"site": "F", "mean": -1.03, "tensor": [[-1.76, 0, 0], [0, -0.66, 0], [0, 0, -0.66]]}]}, "ground_state": {"method": "r²SCAN", "program": "dft", "energy_above_hull_meV_per_atom": 0, "magnetic_order": "none"}, "run_times": {"this_property": ["HSE06 single point (8 atoms, 16 k-points): 5 s on 16 vCPUs (AMD EPYC).", "HSE06 DFPT permittivity and Born charges with their ground state (8 atoms, 16 k-points, 32-point k-mesh for the field's response in a reduced basis, 2×2×2 k-mesh for the exact exchange in that response): 3.3 min on 16 vCPUs (AMD EPYC).", "Together these used 54 vCPU-minutes."]}}